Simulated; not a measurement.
{"series": "XPS lines: the passivants of one O vacancy (at O99, a vacancy of O) in a stack of HfO₂/SiO₂ on Si₀.₇₅Ge₀.₂₅(001), by the passivant", "what_changes": "the passivant. The atom with the hole differs too, as each member says", "about": "These values are gathered from the members' own records, and the series may have further members that aren't given here. A pair of members is compared in the methods that have both. The methods disagree on it if two put it in opposite orders, each by more than any stated margin, and it's otherwise too close to tell if one is within that margin. Signs are counted likewise. A percentage is null where the mean size is within the margin. Agreement between methods doesn't show that they're right.", "quantities": [{"quantity": "the change that the defect makes in an atom's O 1s binding energy, in eV, with the defect in charge 0", "methods_and_checks": ["XPS binding energies by ΔSCF in VASP 6.6.1, with plane waves to 420 eV and PAW potentials, in the screened hybrid HSE06, the meta-GGA r²SCAN and the GGA PBEsol, each self-consistent. A binding energy is the total energy with one core electron taken from one atom, less the ground state's, with the atoms held. The valence electrons relax about the hole. The hole is spherical and has no spin, and the other core electrons are frozen, so there are no multiplets, spin–orbit splittings, satellites or widths. The structures were relaxed beforehand in our DFT code's HSE06. The runs have the one k-point (¼, ¼, ¼). The electron leaves the cell, and the hole's periodic images are removed by this study's own solution of Komsa and Pasquarello's model, with the layers' calculated optical permittivities. That leaves a lone hole at its nearest interface, with the thick layer on each side going on for ever, and with any layer of under 8.5 Å between them as it is. No layer has free carriers. The defect has the lowest form that a search found near its site, from starts that were built by rule or proposed by learned potentials. It's named as it was built, and its bonds show what it became. Only a few of the added and near atoms have a hole. Most near ones were picked for a bond to an added atom or for the largest change of their potential in our DFT code, so they aren't typical. Each charge has the spin that a search for lower electronic states found in our DFT code, and keeps it with the hole. Of the charges that stayed at the defect, those given are up to three that HSE06 has lowest as the Fermi level crosses the gap of Si₀.₇₅Ge₀.₂₅, with the one at its top, and the neutral one of a bare O vacancy. None under −4 was tried, and those over +4 only for some impurities and added protons. The defect's own images are removed by that model too, with static permittivities, and its cell is lined up with the clean stack at the far atoms. Each binding energy is calculated as a difference from the same line in a gas, and put on an absolute scale by the measured O 1s at 539.9 eV in H₂O (as given in Huang, J. Chem. Theory Comput., 20, 7990, 2024). A shift uses no measured value. The valence edge of Si₀.₇₅Ge₀.₂₅ is its bulk's, at the layer's middle in the clean stack, in each functional's own bands, and a crystal's includes spin–orbit coupling. Its distance from this cell's last filled level is our DFT code's, with r²SCAN's for PBEsol. A measurement from the Fermi level is higher by that level's height over the edge. Against measurements, this study's HSE06 values (r²SCAN's at metals) were off on average by 0.32 eV (28.4%) in 55 shifts of atoms at interfaces or defects (with the right sign in 50 of the 51 of 0.3 eV or more), 0.33 eV (12.1%) in 16 shifts between layers (with the right sign in 16 of the 16 of 0.3 eV or more) and 0.42 eV (42% of a typical shift of 1 eV) in 38 lines counted from another element's or from a metal's Fermi level. Our marks are 25% with nine right signs in ten for each of the first two groups, and 0.5 eV for the third. By those, the first misses. Without GeO₂'s values, whose miss led us to change Ge's PAW file, the first group was 0.29 eV (26.6%) off, and the first misses. 49 more measured values have no calculated one. A measured peak's assignment to a bonding is itself often inferred, and some were measured on another shell, as Ga's and Ge's 3d. Of the shifts in the first two groups, O's 12 were 0.50 eV (32.1%) off. As a test of the frozen core, HSE06's shifts between gas molecules were set against all-electron ΔSCF in PySCF: O 1s was, on average over 15 shifts, 0.02 eV (1%) off. Each value is one atom's, in one small model, and atoms of one bonding differ by a few tenths of an eV in a glass. The core is frozen but for the hole."], "members": [{"member": "a vacancy of O, with 2 F (built at O99), 0.2 Å into the Si₀.₇₅Ge₀.₂₅ from interface 1: O100, 4.7 Å from the defect's centre, with bonds to two Si", "HSE06": -0.25, "r²SCAN": -0.24, "PBEsol": -0.22}, {"member": "a vacancy of O, with H and OH (built at O99), 0.2 Å into the amorphous SiO₂ from interface 1: O106, 3.5 Å from the defect's centre, with bonds to two Si", "HSE06": 0.16, "r²SCAN": 0.15, "PBEsol": 0.14}], "agreement": {"margin": 0.1, "all methods": {"on_each_member's_sign": {"agree": 2, "disagree": 0}, "on_each_pair's_order": {"agree": 1, "disagree": 0}}, "r²SCAN against HSE06": {"on_each_member's_sign": {"agree": 2, "disagree": 0}, "on_each_pair's_order": {"agree": 1, "disagree": 0}, "mean_difference": 0.0, "mean_absolute_difference_as_percent_of_the_mean_size": 4.9, "mean_absolute_difference_in_changes_between_members_as_percent_of_their_mean_size": 4.9}, "PBEsol against HSE06": {"on_each_member's_sign": {"agree": 2, "disagree": 0}, "on_each_pair's_order": {"agree": 1, "disagree": 0}, "mean_difference": 0.005, "mean_absolute_difference_as_percent_of_the_mean_size": 12.2, "mean_absolute_difference_in_changes_between_members_as_percent_of_their_mean_size": 12.2}}}, {"quantity": "the change that the defect makes in an atom's Si 2p binding energy, in eV, with the defect in charge 0", "methods_and_checks": ["XPS binding energies by ΔSCF in VASP 6.6.1, with plane waves to 420 eV and PAW potentials, in the screened hybrid HSE06, the meta-GGA r²SCAN and the GGA PBEsol, each self-consistent. A binding energy is the total energy with one core electron taken from one atom, less the ground state's, with the atoms held. The valence electrons relax about the hole. The hole is spherical and has no spin, and the other core electrons are frozen, so there are no multiplets, spin–orbit splittings, satellites or widths. The structures were relaxed beforehand in our DFT code's HSE06. The runs have the one k-point (¼, ¼, ¼). The electron leaves the cell, and the hole's periodic images are removed by this study's own solution of Komsa and Pasquarello's model, with the layers' calculated optical permittivities. That leaves a lone hole at its nearest interface, with the thick layer on each side going on for ever, and with any layer of under 8.5 Å between them as it is. No layer has free carriers. The defect has the lowest form that a search found near its site, from starts that were built by rule or proposed by learned potentials. It's named as it was built, and its bonds show what it became. Only a few of the added and near atoms have a hole. Most near ones were picked for a bond to an added atom or for the largest change of their potential in our DFT code, so they aren't typical. Each charge has the spin that a search for lower electronic states found in our DFT code, and keeps it with the hole. Of the charges that stayed at the defect, those given are up to three that HSE06 has lowest as the Fermi level crosses the gap of Si₀.₇₅Ge₀.₂₅, with the one at its top, and the neutral one of a bare O vacancy. None under −4 was tried, and those over +4 only for some impurities and added protons. The defect's own images are removed by that model too, with static permittivities, and its cell is lined up with the clean stack at the far atoms. Each binding energy is calculated as a difference from the same line in a gas, and put on an absolute scale by the measured Si 2p at 107.3 eV in SiH₄ (as given in Ozaki, arXiv:1607.05544, 2016). A shift uses no measured value. The valence edge of Si₀.₇₅Ge₀.₂₅ is its bulk's, at the layer's middle in the clean stack, in each functional's own bands, and a crystal's includes spin–orbit coupling. Its distance from this cell's last filled level is our DFT code's, with r²SCAN's for PBEsol. A measurement from the Fermi level is higher by that level's height over the edge. Against measurements, this study's HSE06 values (r²SCAN's at metals) were off on average by 0.32 eV (28.4%) in 55 shifts of atoms at interfaces or defects (with the right sign in 50 of the 51 of 0.3 eV or more), 0.33 eV (12.1%) in 16 shifts between layers (with the right sign in 16 of the 16 of 0.3 eV or more) and 0.42 eV (42% of a typical shift of 1 eV) in 38 lines counted from another element's or from a metal's Fermi level. Our marks are 25% with nine right signs in ten for each of the first two groups, and 0.5 eV for the third. By those, the first misses. Without GeO₂'s values, whose miss led us to change Ge's PAW file, the first group was 0.29 eV (26.6%) off, and the first misses. 49 more measured values have no calculated one. A measured peak's assignment to a bonding is itself often inferred, and some were measured on another shell, as Ga's and Ge's 3d. Of the shifts in the first two groups, Si's 36 were 0.20 eV (10.8%) off. As a test of the frozen core, HSE06's shifts between gas molecules were set against all-electron ΔSCF in PySCF: Si 2p was, on average over 5 shifts, 0.26 eV (12%) too large. Each value is one atom's, in one small model, and atoms of one bonding differ by a few tenths of an eV in a glass. The core is frozen but for the hole."], "members": [{"member": "a vacancy of O, with 2 F (built at O99), 0.2 Å into the Si₀.₇₅Ge₀.₂₅ from interface 1: Si95, bonded to the added F, with bonds to two Si, one F and one O", "HSE06": 0.46, "r²SCAN": 0.44, "PBEsol": 0.4}, {"member": "a vacancy of O, with 2 F (built at O99), 0.2 Å into the Si₀.₇₅Ge₀.₂₅ from interface 1: Si96, bonded to the added F, with bonds to one F, one Ge, one O and one Si", "HSE06": 0.27, "r²SCAN": 0.25, "PBEsol": 0.24}, {"member": "a vacancy of O, with H and OH (built at O99), 0.2 Å into the amorphous SiO₂ from interface 1: Si95, bonded to the added O, with bonds to two O and two Si", "HSE06": 0.1, "r²SCAN": 0.1, "PBEsol": 0.09}, {"member": "a vacancy of O, with H and OH (built at O99), 0.2 Å into the amorphous SiO₂ from interface 1: Si96, bonded to the added H, with bonds to one Ge, one H, one O and one Si", "HSE06": -0.72, "r²SCAN": -0.74, "PBEsol": -0.68}], "agreement": {"margin": 0.1, "all methods": {"on_each_member's_sign": {"agree": 3, "disagree": 0, "too_close_to_tell": 1}, "on_each_pair's_order": {"agree": 6, "disagree": 0}}, "r²SCAN against HSE06": {"on_each_member's_sign": {"agree": 3, "disagree": 0, "too_close_to_tell": 1}, "on_each_pair's_order": {"agree": 6, "disagree": 0}, "mean_difference": -0.015, "mean_absolute_difference_as_percent_of_the_mean_size": 3.9, "mean_absolute_difference_in_changes_between_members_as_percent_of_their_mean_size": 1.6}, "PBEsol against HSE06": {"on_each_member's_sign": {"agree": 3, "disagree": 0, "too_close_to_tell": 1}, "on_each_pair's_order": {"agree": 6, "disagree": 0}, "mean_difference": -0.015, "mean_absolute_difference_as_percent_of_the_mean_size": 9.0, "mean_absolute_difference_in_changes_between_members_as_percent_of_their_mean_size": 8.6}}}]}